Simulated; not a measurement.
{"formula": "Sr2LaCu2GaO7", "space_group": "Ima2", "property": "electric field gradients and quadrupole couplings", "method": {"name": "r²SCAN", "program": "dft", "known_error": "In our tests on 74 crystals, none a known magnet or with a U, 83 quadrupole couplings lay typically 10% from the measured ones, but small ones can be far off, and in four salts with nearly degenerate d orbitals Fe's Mössbauer splittings were mostly 1.6 to 3 times too large."}, "notes": ["The gradients are for atoms at rest. Vzz is the tensor's principal value of largest size. A coupling is the size of eQVzz/h, for the isotope's tabulated quadrupole moment Q (Stone, IAEA, INDC(NDS)-0833, 2021). A site's number counts its element's sites in the structure's order.", "The gradients are those of the magnetic state, whose order, uneven filling of the orbitals or slight distortion can give a site a gradient or an asymmetry that the structure's symmetry forbids. Where it makes a site's atoms differ, the largest is given. An NQR line leaves out the hyperfine field of that order, which would split it.", "The remaining notes are on the crystal's structure and ground state.", "r²SCAN can choose the wrong magnetic order, or give one to a crystal that really has none."], "caution": "The crystal's structure or ground state is in some doubt; see the notes after the results.", "structure": {"cell": {"a": 23.091, "b": 5.568, "c": 5.45}, "sites": [["Sr", "8c", 0.1532, 0.0179, 0], ["La", "4a", 0, 0, 0.0038], ["Cu", "8c", 0.078, 0.5012, 0.0041], ["Ga", "4b", 0.25, 0.5707, 0.9656], ["O", "4b", 0.25, 0.6263, 0.6219], ["O", "8c", 0.0679, 0.2481, 0.2528], ["O", "8c", 0.071, 0.7502, 0.7547], ["O", "8c", 0.1777, 0.0481, 0.5291]], "relaxed_in": "r²SCAN", "starting_structure": "a calculated one from the Materials Project"}, "values": {"sites": {"Sr": {"Vzz_1e21_V_per_m2": -3.28, "asymmetry": 0.77, "isotope": "87Sr", "quadrupole_coupling_size_MHz": 24.2, "highest_NQR_line_MHz": 3.83}, "La": {"Vzz_1e21_V_per_m2": -12.1, "asymmetry": 0.16, "isotope": "139La", "quadrupole_coupling_size_MHz": 60.3, "highest_NQR_line_MHz": 12.9}, "Cu": {"Vzz_1e21_V_per_m2": -8.55, "asymmetry": 0.04, "Vzz_axis": "along a", "isotope": "63Cu", "quadrupole_coupling_size_MHz": 45.5, "highest_NQR_line_MHz": 22.8}, "Ga": {"Vzz_1e21_V_per_m2": -9.09, "asymmetry": 0.12, "isotope": "69Ga", "quadrupole_coupling_size_MHz": 37.6, "highest_NQR_line_MHz": 18.8}, "O1": {"Vzz_1e21_V_per_m2": 7.05, "asymmetry": 0.78, "isotope": "17O", "quadrupole_coupling_size_MHz": 4.36, "highest_NQR_line_MHz": 1.2}, "O2": {"Vzz_1e21_V_per_m2": 10.8, "asymmetry": 0.29, "isotope": "17O", "quadrupole_coupling_size_MHz": 6.67, "highest_NQR_line_MHz": 1.97}, "O3": {"Vzz_1e21_V_per_m2": 11.0, "asymmetry": 0.31, "isotope": "17O", "quadrupole_coupling_size_MHz": 6.81, "highest_NQR_line_MHz": 2.0}, "O4": {"Vzz_1e21_V_per_m2": 7.29, "asymmetry": 0.19, "isotope": "17O", "quadrupole_coupling_size_MHz": 4.51, "highest_NQR_line_MHz": 1.34}}}, "ground_state": {"method": "r²SCAN", "program": "dft", "energy_above_hull_meV_per_atom": 0, "magnetic_order": "antiferromagnetic"}, "notes_on_the_results": {"notes": ["Among the atoms of Cu, Vzz lies along 4 different directions.", "By Löwdin's projections, Cu's d orbitals hold 9.33 electrons, and dxy + dx²−y² − (dxz + dyz)/2 − dz² is −0.48, with z along the axis of Vzz. These counts move charge from anions to cations, so they compare only between sites with like neighbours, and to about 0.03 electron. A positive imbalance makes Vzz more positive, but uneven p orbitals, which aren't counted, often outweigh it.", "The remaining notes are on the crystal's structure and ground state.", "Without a U, the gap in r²SCAN of a compound with moments on an open d shell can be several times too narrow."]}, "run_times": {"this_property": ["r²SCAN single point with electric field gradients (26 atoms, 147 k-points, spin-polarised): 96 s on 16 vCPUs (AMD EPYC).", "r²SCAN single point (26 atoms, 147 k-points, spin-polarised): 1.7 min on 16 vCPUs (AMD EPYC).", "Together these used 53 vCPU-minutes."]}}